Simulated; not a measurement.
{"formula": "C17H17NO2S", "space_group": "P-1", "property": "electric field gradients and quadrupole couplings", "method": {"name": "r²SCAN+rVV10", "program": "dft", "known_error": "In our tests on 74 crystals, 83 quadrupole couplings of various elements lay typically 10% from the measured ones, and within 25% four times in five, though small ones can be far off."}, "notes": ["The gradients are for atoms at rest. Vzz is the tensor's principal value of largest size. A coupling is the size of eQVzz/h, for the isotope's tabulated quadrupole moment Q (Stone, IAEA, INDC(NDS)-0833, 2021). A site's number counts its element's sites in the structure's order.", "Our tests had no ²H, and no ¹⁴N in a molecule. Where water or a CH₃, NH₃ or NH₄ group turns, a measured coupling is an average, and can be far smaller.", "The remaining notes are on the crystal's structure and ground state.", "In a crystal of molecules, the gap in r²SCAN+rVV10 was typically 35 to 45% narrower than by G₀W₀ in our tests."], "values": {"sites": {"C1": {"Vzz_1e21_V_per_m2": 2.97, "asymmetry": 0.15}, "C2": {"Vzz_1e21_V_per_m2": 2.71, "asymmetry": 0.12}, "C3": {"Vzz_1e21_V_per_m2": 0.6, "asymmetry": 0.27}, "C4": {"Vzz_1e21_V_per_m2": 2.67, "asymmetry": 0.32}, "C5": {"Vzz_1e21_V_per_m2": 3.03, "asymmetry": 0.32}, "C6": {"Vzz_1e21_V_per_m2": -2.87, "asymmetry": 0.48}, "C7": {"Vzz_1e21_V_per_m2": 2.35, "asymmetry": 0.07}, "C8": {"Vzz_1e21_V_per_m2": 2.05, "asymmetry": 0.78}, "C9": {"Vzz_1e21_V_per_m2": 2.53, "asymmetry": 0.07}, "C10": {"Vzz_1e21_V_per_m2": -2.76, "asymmetry": 0.54}, "C11": {"Vzz_1e21_V_per_m2": 2.62, "asymmetry": 0.24}, "C12": {"Vzz_1e21_V_per_m2": 3.08, "asymmetry": 0.14}, "C13": {"Vzz_1e21_V_per_m2": 2.44, "asymmetry": 0.3}, "C14": {"Vzz_1e21_V_per_m2": 0.63, "asymmetry": 0.55}, "C15": {"Vzz_1e21_V_per_m2": 1.8, "asymmetry": 0.26}, "C16": {"Vzz_1e21_V_per_m2": 2.78, "asymmetry": 0.33}, "C17": {"Vzz_1e21_V_per_m2": 2.32, "asymmetry": 0.17}, "H1": {"Vzz_1e21_V_per_m2": 2.9, "asymmetry": 0.05, "isotope": "2H", "quadrupole_coupling_size_MHz": 0.201, "highest_NQR_line_MHz": 0.153}, "H2": {"Vzz_1e21_V_per_m2": 2.76, "asymmetry": 0.03, "isotope": "2H", "quadrupole_coupling_size_MHz": 0.191, "highest_NQR_line_MHz": 0.145}, "H3": {"Vzz_1e21_V_per_m2": 2.92, "asymmetry": 0.06, "isotope": "2H", "quadrupole_coupling_size_MHz": 0.202, "highest_NQR_line_MHz": 0.154}, "H4": {"Vzz_1e21_V_per_m2": 2.82, "asymmetry": 0.03, "isotope": "2H", "quadrupole_coupling_size_MHz": 0.195, "highest_NQR_line_MHz": 0.148}, "H5": {"Vzz_1e21_V_per_m2": 2.72, "asymmetry": 0.05, "isotope": "2H", "quadrupole_coupling_size_MHz": 0.188, "highest_NQR_line_MHz": 0.143}, "H6": {"Vzz_1e21_V_per_m2": 2.76, "asymmetry": 0.02, "isotope": "2H", "quadrupole_coupling_size_MHz": 0.191, "highest_NQR_line_MHz": 0.144}, "H7": {"Vzz_1e21_V_per_m2": 2.84, "asymmetry": 0.06, "isotope": "2H", "quadrupole_coupling_size_MHz": 0.196, "highest_NQR_line_MHz": 0.15}, "H8": {"Vzz_1e21_V_per_m2": 2.84, "asymmetry": 0.07, "isotope": "2H", "quadrupole_coupling_size_MHz": 0.196, "highest_NQR_line_MHz": 0.151}, "H9": {"Vzz_1e21_V_per_m2": 2.76, "asymmetry": 0.05, "isotope": "2H", "quadrupole_coupling_size_MHz": 0.191, "highest_NQR_line_MHz": 0.145}, "H10": {"Vzz_1e21_V_per_m2": 2.76, "asymmetry": 0.03, "isotope": "2H", "quadrupole_coupling_size_MHz": 0.19, "highest_NQR_line_MHz": 0.144}, "H11": {"Vzz_1e21_V_per_m2": 2.77, "asymmetry": 0.05, "isotope": "2H", "quadrupole_coupling_size_MHz": 0.191, "highest_NQR_line_MHz": 0.146}, "H12": {"Vzz_1e21_V_per_m2": 2.82, "asymmetry": 0.03, "isotope": "2H", "quadrupole_coupling_size_MHz": 0.195, "highest_NQR_line_MHz": 0.148}, "H13": {"Vzz_1e21_V_per_m2": 2.89, "asymmetry": 0.06, "isotope": "2H", "quadrupole_coupling_size_MHz": 0.2, "highest_NQR_line_MHz": 0.153}, "H14": {"Vzz_1e21_V_per_m2": 2.89, "asymmetry": 0.07, "isotope": "2H", "quadrupole_coupling_size_MHz": 0.2, "highest_NQR_line_MHz": 0.153}, "H15": {"Vzz_1e21_V_per_m2": 2.97, "asymmetry": 0.06, "isotope": "2H", "quadrupole_coupling_size_MHz": 0.206, "highest_NQR_line_MHz": 0.157}, "H16": {"Vzz_1e21_V_per_m2": 2.78, "asymmetry": 0.04, "isotope": "2H", "quadrupole_coupling_size_MHz": 0.192, "highest_NQR_line_MHz": 0.146}, "H17": {"Vzz_1e21_V_per_m2": 2.77, "asymmetry": 0.06, "isotope": "2H", "quadrupole_coupling_size_MHz": 0.192, "highest_NQR_line_MHz": 0.147}, "O1": {"Vzz_1e21_V_per_m2": 11.6, "asymmetry": 0.17, "isotope": "17O", "quadrupole_coupling_size_MHz": 7.16, "highest_NQR_line_MHz": 2.14}, "O2": {"Vzz_1e21_V_per_m2": 11.8, "asymmetry": 0.13, "isotope": "17O", "quadrupole_coupling_size_MHz": 7.28, "highest_NQR_line_MHz": 2.18}, "N": {"Vzz_1e21_V_per_m2": -8.43, "asymmetry": 0.16, "Vzz_axis": "at 71° to its shortest bond (to C)", "isotope": "14N", "quadrupole_coupling_size_MHz": 4.17, "highest_NQR_line_MHz": 3.29}, "S": {"Vzz_1e21_V_per_m2": 6.33, "asymmetry": 0.17, "isotope": "33S", "quadrupole_coupling_size_MHz": 10.6, "highest_NQR_line_MHz": 5.34}}}, "structure": {"cell": {"a": 5.709, "b": 9.707, "c": 13.102, "alpha": 71.62, "beta": 89.63, "gamma": 89.58}, "sites": [["C", "2i", -0.0029, 0.3812, 0.4283], ["C", "2i", 0.0245, 0.4173, 0.3178], ["C", "2i", 0.1145, 0.5806, 0.8646], ["C", "2i", 0.083, 0.8459, 0.1231], ["C", "2i", 0.151, 0.6121, 0.7461], ["C", "2i", 0.1766, 0.7921, 0.2255], ["C", "2i", 0.1968, 0.049, 0.3367], ["C", "2i", 0.2096, 0.6831, 0.5216], ["C", "2i", 0.2202, 0.8357, 0.0377], ["C", "2i", 0.2486, 0.7147, 0.4062], ["C", "2i", 0.3574, 0.6754, 0.6959], ["C", "2i", 0.3878, 0.7102, 0.5855], ["C", "2i", 0.3991, 0.7255, 0.243], ["C", "2i", 0.4118, 0.2257, 0.0444], ["C", "2i", 0.4386, 0.6781, 0.3566], ["C", "2i", 0.4447, 0.773, 0.0523], ["C", "2i", 0.4681, 0.2854, 0.8439], ["H", "2i", 0.0904, 0.107, 0.8901], ["H", "2i", 0.0091, 0.5081, 0.1032], ["H", "2i", 0.136, 0.4042, 0.4762], ["H", "2i", 0.2792, 0.5526, 0.9083], ["H", "2i", 0.1295, 0.1545, 0.3366], ["H", "2i", 0.0446, 0.6765, 0.8817], ["H", "2i", 0.1849, 0.4691, 0.2805], ["H", "2i", 0.1526, 0.8775, 0.9566], ["H", "2i", 0.3002, 0.0571, 0.2648], ["H", "2i", 0.271, 0.1458, 0.0577], ["H", "2i", 0.2973, 0.9991, 0.4095], ["H", "2i", 0.3295, 0.3308, 0.0351], ["H", "2i", 0.297, 0.3367, 0.8301], ["H", "2i", 0.4964, 0.6982, 0.7443], ["H", "2i", 0.4123, 0.3838, 0.6025], ["H", "2i", 0.4797, 0.8045, 0.8837], ["H", "2i", 0.4518, 0.2392, 0.4526], ["O", "2i", 0.1656, 0.0956, 0.5609], ["O", "2i", 0.1823, -0.0024, 0.7593], ["N", "2i", 0.0778, 0.7851, 0.3269], ["S", "2i", 0.0491, 0.0598, 0.663]], "relaxed_in": "r²SCAN+rVV10", "starting_structure": "a measured one from the Crystallography Open Database"}, "ground_state": {"method": "r²SCAN+rVV10", "program": "dft", "energy_above_hull_meV_per_atom": 178, "magnetic_order": "none"}, "notes_on_the_results": {"notes": ["By Löwdin's projections, N's p orbital along the axis of Vzz holds 1.61 electrons, and the two across it 1.20 each on average. These counts move charge from anions to cations, so they compare only between sites with like neighbours, and to about 0.03 electron. In our tests such counts followed large changes of a gradient, but not always those of about 10%.", "The remaining notes are on the crystal's structure and ground state.", "Its volume ends 8% smaller than in the measured structure from which it began. The calculation leaves out thermal and zero-point expansion."]}, "run_times": {"this_property": ["r²SCAN+rVV10 single point with electric field gradients (76 atoms, 72 k-points): 33 s on 16 vCPUs (Intel Xeon).", "r²SCAN+rVV10 single point (76 atoms, 72 k-points): 81 s on 16 vCPUs (Intel Xeon).", "Together these used 30 vCPU-minutes."]}}